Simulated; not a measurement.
{"formula": "PaPuO6", "space_group": "I4/m", "property": "orbital make-up of the electronic states", "method": {"name": "r²SCAN, with Löwdin's projections of the states", "program": "our DFT code", "known_error": "In our tests on 61 crystals, our DFT code and VASP agreed within 0.05 eV on a centre and 1 point on a share nine times in ten, but another choice of orbitals often changes a share by 10 to 60% of itself, and typically moves a centre by 0.1 eV, or by 0.3 for an early metal's d and 0.7 for a metal's p."}, "notes": ["Our DFT code projects the states on free atoms' orbitals, made orthogonal by Löwdin's method, and our own script averages over energy, so counts and shares are approximate.", "A shell's centre is the mean energy of the middle 80% of its filled states, over all its element's atoms, and its marks are the means around their 10% and 90% points. Its count includes its share of the bonds, so a formally empty shell has one too.", "What a shell has below the lowest energy that is counted, as in the 2s bands of N, O and F, is left out, so its count can be short.", "Energies are from the valence-band top, and states are counted down to −12 eV. A shell may have gaps between its marks, so its centre is a mean and needn't be a level. Weight in a distant band can pull a mark far out, and the centre too.", "In reality the 5f states of Pa and Pu are much changed by spin–orbit coupling and by correlation, which are left out, so their figures are only a rough guide.", "The shares of the highest filled and the lowest empty state are means over any states that are degenerate with them. Those within 0.3 eV can differ, since a flatter band nearby can outweigh that state.", "The rest of the states lies in shells that aren't named, such as most elements' outer s, or in no orbital, as between the atoms. Most metals' empty p shells aren't projected on, so their neighbours' counts and shares take in part of that weight.", "The d shells of Pa and Pu are wide enough to take in part of the neighbours' states, so their weight in the filled states can be too high.", "The remaining notes are on the crystal's structure and ground state.", "Few compounds of Pa have been made, so a missing competing phase is likelier than usual.", "A partly filled 5f shell has several states in r²SCAN, and a calculation can end in one that is up to 0.1 eV per atom above the lowest, with another gap and another ranking of the magnetic orders.", "r²SCAN puts the filled 5f levels of plutonium too high and the empty ones too low, so the real gap may be much wider than r²SCAN's, as it was by 1.5 to 2 eV in our tests of three dioxides.", "With spin–orbit coupling a gap in r²SCAN is usually too narrow, so it needn't be nearer the real one than the gap without.", "r²SCAN can choose the wrong magnetic order, or give one to a crystal that really has none."], "caution": "The crystal's structure or ground state is in some doubt; see the notes after the results.", "values": {"filled_shells": {"Pa 6d": {"electrons_per_atom": 1.4, "centre_eV": -3.0, "lower_mark_eV": -4.4, "upper_mark_eV": -1.2}, "Pa 5f": {"electrons_per_atom": 1.5, "centre_eV": -1.73, "lower_mark_eV": -3.3, "upper_mark_eV": -0.7}, "Pu 6d": {"electrons_per_atom": 1.5, "centre_eV": -3.48, "lower_mark_eV": -4.3, "upper_mark_eV": -2.3}, "Pu 5f": {"electrons_per_atom": 4.7, "centre_eV": -2.04, "lower_mark_eV": -3.5, "upper_mark_eV": -0.7}, "O 2p": {"electrons_per_atom": 4.4, "centre_eV": -2.38, "lower_mark_eV": -4.0, "upper_mark_eV": -0.9}}, "shares_within_0.3_eV_of_the_valence_band_top_percent": {"O 2p": 67, "Pa 5f": 17, "Pu 5f": 2, "Pu 6d": 1, "the rest": 12}, "shares_within_0.3_eV_of_the_conduction_band_bottom_percent": {"Pu 5f": 76, "O 2p": 15, "Pa 5f": 4, "Pa 6d": 2, "the rest": 2}, "shares_of_the_highest_filled_state_percent": {"O 2p": 69, "Pa 5f": 17, "Pu 5f": 2, "the rest": 12}, "shares_of_the_lowest_empty_state_percent": {"Pu 5f": 80, "O 2p": 11, "Pa 6d": 5, "Pa 5f": 2, "the rest": 2}}, "structure": {"cell": {"a": 5.867, "c": 8.359}, "sites": [["Pa", "2a", 0, 0, 0], ["Pu", "2b", 0, 0, 0.5], ["O", "4e", 0, 0, 0.2345], ["O", "8h", 0.2363, 0.3129, 0]], "relaxed_in": "r²SCAN", "starting_structure": "a calculated one from the Alexandria database"}, "ground_state": {"method": "r²SCAN", "program": "our DFT code", "energy_above_hull_meV_per_atom": 129, "magnetic_order": "antiferromagnetic"}, "notes_on_the_results": {"notes": ["The remaining notes are on the crystal's structure and ground state.", "The ground state's moments on plutonium are the spins alone, without the orbital moments that spin–orbit coupling brings. The real moments on plutonium, and their order, may be quite different, or they may vanish."]}, "run_times": {"this_property": ["Our DFT code, r²SCAN single point with density of states (16 atoms, 75 k-points, 726-point k-mesh for the density of states, spin-polarised): 2.7 min on 16 vCPUs (Intel Xeon)."]}}